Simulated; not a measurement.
{"title": "Dissociative adsorption, on bare bixbyite In₂O₃(111): HfCl₄ dissociates at its bond to Cl", "sort": "dissociative adsorption", "process": "Steps of this sort occur in chemical vapour and atomic layer deposition. These molecules and this surface are one of many combinations that were calculated for comparison, and need not be a working process.", "equation": "HfCl₄ → HfCl₃* + Cl*", "notation": "A star marks what is bound to the surface.", "surface": "bare bixbyite In₂O₃(111)", "molecules": ["HfCl₄, hafnium tetrachloride"], "series": [{"series": "on several surfaces: HfCl₄ dissociates at its bond to Cl", "what_changes": "the surface", "here": "bare bixbyite In₂O₃(111)"}, {"series": "on bare bixbyite In₂O₃(111): MCl₄ dissociates at its bond to Cl", "what_changes": "the central atom M", "here": "Hf"}, {"series": "on bare bixbyite In₂O₃(111): HfL₄ dissociates at its bond to L", "what_changes": "the ligand L", "here": "Cl"}], "method": {"slab": "The slab was cut from the bulk crystal, with 3 trilayers, of which the lowest is held. Its back is bare and relaxed. The cell has r²SCAN+rVV10's own lattice constants. For this record DFT relaxed all but the 40 held atoms of the slab's 120 (In₄₈O₇₂), in a periodic cell of 14.32 by 14.32 Å at 120° (1.78 nm²) that is 27.5 Å high.", "dft": "Plane-wave PAW DFT in our DFT code, with a cutoff of 540 eV (around which the plane waves fade out), the Γ point alone, Gaussian smearing of 0.01 eV and a dipole correction. Each gas is one molecule in a box, at the same cutoff. Structures were converged on r²SCAN+rVV10's own forces, to 0.03 eV/Å unless a doubt says otherwise, by our optimiser, in which a learned potential only chooses the next point. Each energy is then a single point with a search for lower electronic states, magnetic ones included. The values in HSE06-D3(BJ), rev-vdW-DF2, RPBE and ωB97M-V are such single points on r²SCAN+rVV10's structures, and not those methods' own minima or saddles. RPBE has no dispersion term, so can put a state that dispersion binds, as it does a large adsorbed molecule, far too high.", "search": "Paths were searched with the potential PET-MAD (PET-MAD-S 1.6, learned from r²SCAN without spin), with D3(BJ) added. From 16 choices of reacting atoms it relaxed 213 poses with the bonds half made, tried to climb from 32 of them to saddles, and drove the bonds from 20 other starts, and found 21 paths, repeats included. The choices were of these sorts: with the molecule's Hf brought to an O atom bonded to three In, and its Cl to an In atom bonded to five O, across the bond between those; with the molecule's Hf brought to an O atom bonded to three In, and its Cl to an In atom bonded to five O; with the molecule's Hf brought to an O atom bonded to four In, and its Cl to an In atom bonded to five O, across the bond between those. A second learned potential made 140 further searches for saddles and relaxed 200 poses of the adsorbed gas. 4 of the lowest paths were then tried in DFT. The record gives one that runs downhill from the gas if there is one, and otherwise the lowest, preferring those without side reactions. Each saddle has a negative curvature in DFT, and was followed down on both sides. A lower path, or another reaction altogether, may exist. Any barrier between the gas and the path's start wasn't searched for in DFT.", "zero_point_terms": "They are harmonic, from the vibrations of 13 atoms at and around the reacting bonds, with all the others held. Each is for r²SCAN+rVV10's own states, and needn't suit a method whose value is between others.", "warnings": "The optimiser's points go through the program's interface for dynamics, which can warn of a trajectory's energy whenever the search jumps to an unrelated structure. A real change of electronic state at a given structure shows against its single point, and is then listed as a doubt."}, "known_errors": ["This sort of step missed our check against measurements. Against 2 measured activation energies of water's and methanol's sticking on Si(001), with zero-point terms added, r²SCAN+rVV10 was off by 0.45 eV on average (123% of their mean size), and too low in each. On the same structures the error was 0.27 eV (74%) in HSE06-D3(BJ), 0.33 eV (92%) in rev-vdW-DF2, 0.15 eV (40%) in RPBE. An apparent activation energy of sticking is only a rough measure of the saddle's energy from the gas. No precursor was checked.", "In 97 random steps of this kind, searched with one potential, a second search with twice the tries found a path more than 0.1 eV lower, or one with no barrier, in 16, where barriers averaged 0.9 eV. Three slower ones hadn't ended, and neither search can find a mechanism that wasn't among its routes.", "On our structures, mostly of non-metals, VASP's single points repeated 133 of r²SCAN+rVV10's barriers to 0.008 eV on average (1% of their mean size), and 159 reaction energies to 0.012 eV (1%). A finer k-mesh moved such values by under 0.01 eV on average (under 1%), and by 0.17 eV at most.", "Energies are electronic ones, extrapolated to no smearing, with no zero-point, thermal or entropy terms and no spin–orbit coupling. They hold for this slab and coverage, and the slab's size wasn't varied for this case."], "doubts": ["Some of these results are doubtful; see the notes after them."], "reacting_bonds": {"site_and_mechanism": "with the molecule's Hf brought to an O atom bonded to three In, and its Cl to an In atom bonded to five O, across the bond between those", "bonds_to_form": ["Hf121–O119", "Cl123–In105"], "bonds_to_break": ["Hf121–Cl123"], "bonds_free_to_break_or_stay": ["O119–In105"]}, "outcome": "Two saddles were found on the path.", "values": [{"quantity": "barrier, with further reactions", "definition": "The energy of saddle 1 less that of the path's start. It's the path's largest rise from a minimum to a later saddle. It isn't that of the equation as written, since other bonds have changed too (in the path's start, In94–Cl122 and In105–Cl122 formed, and Hf121–Cl122 parted).", "eV": {"r²SCAN+rVV10": 0.24, "HSE06-D3(BJ)": 0.21, "rev-vdW-DF2": 0.32, "RPBE": 0.46, "ωB97M-V": 0.23}, "agreement": "The slab's 4 methods with dispersion span 0.11 eV, or 46% of r²SCAN+rVV10's value.", "zero_point_term_to_add_eV": {"r²SCAN+rVV10": 0.0}}, {"quantity": "saddle's energy from the gas", "definition": "The energy of saddle 1 less that of the reactants apart. It's negative where the saddle lies below the gas's level.", "eV": {"r²SCAN+rVV10": -2.61, "HSE06-D3(BJ)": -2.85, "rev-vdW-DF2": -2.06, "RPBE": -0.74, "ωB97M-V": -2.79}, "agreement": "The slab's 4 methods with dispersion agree on the sign, and span 0.79 eV, or 30% of r²SCAN+rVV10's value. RPBE, without dispersion, has the same sign as r²SCAN+rVV10.", "zero_point_term_to_add_eV": {"r²SCAN+rVV10": 0.02}}, {"quantity": "reverse barrier", "definition": "The energy of saddle 1 less that of the path's end. It's the largest such rise on the way back from the path's end.", "eV": {"r²SCAN+rVV10": 0.21, "HSE06-D3(BJ)": 0.15, "rev-vdW-DF2": 0.21, "RPBE": 0.08, "ωB97M-V": 0.21}, "agreement": "The slab's 4 methods with dispersion span 0.06 eV, or 29% of r²SCAN+rVV10's value.", "zero_point_term_to_add_eV": {"r²SCAN+rVV10": 0.0}}, {"quantity": "adsorption energy", "definition": "The energy of intermediate 1 less that of the reactants apart. It's negative where the gas binds. The value includes a change of the surface's own, in which In100–O119 parted. Only places near the reacting sites were searched.", "eV": {"r²SCAN+rVV10": -2.75, "HSE06-D3(BJ)": -2.96, "rev-vdW-DF2": -2.17, "RPBE": -0.81, "ωB97M-V": -2.93}, "agreement": "The slab's 4 methods with dispersion agree on the sign, and span 0.79 eV, or 29% of r²SCAN+rVV10's value. RPBE, without dispersion, has the same sign as r²SCAN+rVV10.", "zero_point_term_to_add_eV": {"r²SCAN+rVV10": 0.02}}, {"quantity": "reaction energy", "definition": "The energy of the path's end less that of the reactants apart. It's negative where the step releases energy. The product is the minimum in which this path ends, and may not be the lowest.", "eV": {"r²SCAN+rVV10": -2.82, "HSE06-D3(BJ)": -3.0, "rev-vdW-DF2": -2.26, "RPBE": -0.82, "ωB97M-V": -3.0}, "agreement": "The slab's 4 methods with dispersion agree on the sign, and span 0.74 eV, or 26% of r²SCAN+rVV10's value. RPBE, without dispersion, has the same sign as r²SCAN+rVV10.", "zero_point_term_to_add_eV": {"r²SCAN+rVV10": 0.02}}, {"quantity": "reaction energy to the lowest product found", "definition": "The same equation's energy, to the lowest product of a separate search over sites and conformers, which a learned potential proposed and DFT relaxed. No path to that product was calculated. This case's series take this value. Its route or site, before it relaxed: with the molecule's Hf brought to an O atom bonded to three In, and its Cl to an In atom bonded to five O, across the bond between those. In it In105 is bonded to O89, O86, O116, O81 and Cl122; O119 is bonded to Hf121, In100 and In98; Hf121 is bonded to O119, O118, Cl124, Cl125 and Cl123; Cl122 is bonded to In105 and In102.", "eV": {"r²SCAN+rVV10": -3.58, "HSE06-D3(BJ)": -3.78, "rev-vdW-DF2": -2.93, "RPBE": -1.54, "ωB97M-V": -3.8}, "agreement": "The slab's 4 methods with dispersion agree on the sign, and span 0.87 eV, or 24% of r²SCAN+rVV10's value. RPBE, without dispersion, has the same sign as r²SCAN+rVV10."}], "rate_constants": {"about": "log₁₀ of rates in s⁻¹ over one saddle at one site, by harmonic transition-state theory. Each takes its method's energies, and r²SCAN+rVV10's quantum vibrations of the atoms that the zero-point terms cover, with those under 50 cm⁻¹ raised to that. The spread is that of the methods with dispersion. It isn't the whole error, since tunnelling, other paths, anharmonic motion and the other atoms' entropy are left out. None is given where a barrier is too low for the theory, or from a molecule that the method binds by under 3kT. They haven't been checked against measurements, and aren't rates of growth or etching.", "tables": [{"of": "Backwards from the path's end over saddle 1.", "rates": [{"celsius": 100, "log10_per_second": {"r²SCAN+rVV10": 9.8, "HSE06-D3(BJ)": 10.5, "rev-vdW-DF2": 9.8, "RPBE": 11.5, "ωB97M-V": 9.7}, "spread_in_decades": 0.8}, {"celsius": 200, "log10_per_second": {"r²SCAN+rVV10": 10.4, "HSE06-D3(BJ)": 11.0, "rev-vdW-DF2": 10.4, "RPBE": 11.7, "ωB97M-V": 10.3}, "spread_in_decades": 0.7}, {"celsius": 300, "log10_per_second": {"r²SCAN+rVV10": 10.8, "HSE06-D3(BJ)": 11.3, "rev-vdW-DF2": 10.8, "RPBE": 11.9, "ωB97M-V": 10.7}, "spread_in_decades": 0.6}, {"celsius": 400, "log10_per_second": {"r²SCAN+rVV10": 11.1, "HSE06-D3(BJ)": 11.5, "rev-vdW-DF2": 11.1, "RPBE": 12.0, "ωB97M-V": 11.0}, "spread_in_decades": 0.5}]}]}, "notes": ["In the potential, 4 of the 21 paths that were found reached the product with no saddle."], "states": {"about": "All of these are r²SCAN+rVV10's, unless a key names another method. An atom's number is its place in the cell, and a bonded neighbour is any atom within about 1.3 times the sum of the covalent radii, which at a saddle can be a mere contact. Energies count from the surface before the step, with any arriving gas far away. An imaginary wavenumber is from DFT's curvature along a direction that the optimiser's model gave, so its size is a lower limit. A slab's gap and edges are those of the whole thin slab at its k-points, surface states and underside included, so they aren't the material's own. Where a molecule has no bound empty level, its LUMO is a state of its box. The dipole is the whole cell's, and is positive where its positive end is on top.", "in_order": [{"state": "the surface before the step", "is": "a minimum", "lengths_Å": {"O119–In105": 2.11}, "bonded_neighbours_Å": {"In105": "O119 2.11, O81 2.14, O116 2.15, O86 2.15, O89 2.17", "O119": "In105 2.11, In98 2.15, In100 2.15"}, "bader_charges_e": {"In105": 1.89, "O119": -1.24}, "gap_eV": {"r²SCAN+rVV10": 1.42, "HSE06-D3(BJ)": 2.39}, "band_edges_from_the_vacuum_eV": {"r²SCAN+rVV10": {"highest_filled": -6.51, "lowest_empty": -5.09}, "HSE06-D3(BJ)": {"highest_filled": -7.19, "lowest_empty": -4.8}}, "dipole_e_Å": 0.0}, {"state": "the arriving gas", "is": "a molecule of HfCl₄", "lengths_Å": {"Hf121–Cl123": 2.3}, "bonded_neighbours_Å": {"Hf121": "Cl123 2.30, Cl122 2.30, Cl124 2.30, Cl125 2.30", "Cl123": "Hf121 2.30"}, "bader_charges_e": {"Hf121": 2.39, "Cl123": -0.6}, "homo_lumo_gap_eV": {"r²SCAN+rVV10": 5.88, "HSE06-D3(BJ)": 6.82}}, {"state": "the path's start", "is": "a minimum", "energy_eV": -2.86, "lengths_Å": {"Hf121–O119": 1.95, "Cl123–In105": 4.02, "Hf121–Cl123": 2.33, "O119–In105": 2.34}, "bonded_neighbours_Å": {"In105": "O86 2.13, O89 2.13, O116 2.14, O81 2.16, O119 2.34, Cl122 2.66", "O119": "Hf121 1.95, In100 2.31, In105 2.34, In98 2.36", "Hf121": "O119 1.95, Cl125 2.32, Cl123 2.33, Cl124 2.34, Cl122 2.89", "Cl123": "Hf121 2.33"}, "bader_charges_e": {"In105": 1.93, "O119": -1.31, "Hf121": 2.46, "Cl123": -0.63, "sum over the atoms from the gas": -0.13}, "gap_eV": {"r²SCAN+rVV10": 1.46, "HSE06-D3(BJ)": 2.44}, "dipole_e_Å": -0.64, "other_bonds_since_the_reactants": "In94–Cl122 and In105–Cl122 formed, and Hf121–Cl122 parted"}, {"state": "saddle 1", "is": "a saddle", "energy_eV": -2.61, "lengths_Å": {"Hf121–O119": 1.92, "Cl123–In105": 3.02, "Hf121–Cl123": 2.43, "O119–In105": 2.34}, "angles_deg": {"Cl123–Hf121–O119": 97, "In105–O119–Hf121": 105, "Hf121–Cl123–In105": 76, "O119–In105–Cl123": 74}, "imaginary_wavenumber_per_cm": 34, "bonded_neighbours_Å": {"In105": "O89 2.11, O86 2.13, O116 2.13, O81 2.13, O119 2.34, Cl123 3.02", "O119": "Hf121 1.92, In105 2.34, In98 2.35, In100 2.40", "Hf121": "O119 1.92, Cl125 2.33, Cl124 2.35, Cl123 2.43, Cl122 2.71", "Cl123": "Hf121 2.43, In105 3.02"}, "bader_charges_e": {"In105": 1.91, "O119": -1.28, "Hf121": 2.47, "Cl123": -0.67, "sum over the atoms from the gas": -0.16}, "gap_eV": {"r²SCAN+rVV10": 1.46, "HSE06-D3(BJ)": 2.45}, "dipole_e_Å": -0.58, "other_bonds_since_the_reactants": "In94–Cl122 formed"}, {"state": "intermediate 1", "is": "a minimum", "energy_eV": -2.75, "lengths_Å": {"Hf121–O119": 1.93, "Cl123–In105": 2.65, "Hf121–Cl123": 2.63, "O119–In105": 2.31}, "bonded_neighbours_Å": {"In105": "O89 2.12, O86 2.14, O116 2.14, O81 2.14, O119 2.31, Cl123 2.65", "O119": "Hf121 1.93, In105 2.31, In98 2.34", "Hf121": "O119 1.93, Cl125 2.32, Cl124 2.34, Cl122 2.53, Cl123 2.63", "Cl123": "Hf121 2.63, In105 2.65"}, "bader_charges_e": {"In105": 1.93, "O119": -1.28, "Hf121": 2.47, "Cl123": -0.7, "sum over the atoms from the gas": -0.14}, "gap_eV": {"r²SCAN+rVV10": 1.46, "HSE06-D3(BJ)": 2.44}, "dipole_e_Å": -0.59, "other_bonds_since_the_reactants": "In94–Cl122 formed, and In100–O119 parted"}, {"state": "saddle 2", "is": "a saddle", "energy_eV": -2.72, "lengths_Å": {"Hf121–O119": 1.94, "Cl123–In105": 2.63, "Hf121–Cl123": 2.78, "O119–In105": 2.33}, "angles_deg": {"Cl123–Hf121–O119": 82, "In105–O119–Hf121": 114, "Hf121–Cl123–In105": 83, "O119–In105–Cl123": 79}, "imaginary_wavenumber_per_cm": 24, "bonded_neighbours_Å": {"In105": "O89 2.13, O86 2.15, O116 2.15, O81 2.17, O119 2.33, Cl123 2.63", "O119": "Hf121 1.94, In98 2.26, In105 2.33", "Hf121": "O119 1.94, Cl125 2.32, Cl124 2.34, Cl122 2.51, Cl123 2.78", "Cl123": "In105 2.63, In102 2.93, Hf121 2.78"}, "bader_charges_e": {"In105": 1.93, "O119": -1.28, "Hf121": 2.48, "Cl123": -0.69, "sum over the atoms from the gas": -0.12}, "gap_eV": {"r²SCAN+rVV10": 1.46, "HSE06-D3(BJ)": 2.44}, "dipole_e_Å": -0.65, "other_bonds_since_the_reactants": "In94–Cl122 and In102–Cl123 formed, and In100–O119 parted"}, {"state": "the path's end", "is": "a minimum", "energy_eV": -2.82, "lengths_Å": {"Hf121–O119": 1.94, "Cl123–In105": 2.61, "Hf121–Cl123": 3.49, "O119–In105": 2.39}, "bonded_neighbours_Å": {"In105": "O89 2.13, O116 2.17, O86 2.17, O81 2.20, O119 2.39, Cl123 2.61", "O119": "Hf121 1.94, In98 2.23, In105 2.39", "Hf121": "O119 1.94, O112 2.27, Cl125 2.34, Cl124 2.34, Cl122 2.52", "Cl123": "In105 2.61, In102 2.66"}, "bader_charges_e": {"In105": 1.93, "O119": -1.27, "Hf121": 2.5, "Cl123": -0.65, "sum over the atoms from the gas": -0.08}, "gap_eV": {"r²SCAN+rVV10": 1.45, "HSE06-D3(BJ)": 2.43}, "dipole_e_Å": -0.78, "other_bonds_since_the_reactants": "In94–Cl122, In102–Cl123 and O112–Hf121 formed, and In100–O119 parted"}]}, "structures": {"about": "Positions in Å of the reacting groups and the atoms that hold them, with the vacuum along +z. The slab is periodic in its plane, so two bonded atoms may be printed a cell apart. The minima and saddles are r²SCAN+rVV10's.", "the path's start": "O81 1.58 0.99 11.96; O86 0.29 3.91 12.06; O89 3.28 4.24 12.25; In94 -0.26 5.98 12.71; In98 -1.62 3.00 12.71; In100 0.00 -0.05 13.08; In102 3.68 6.24 12.85; In105 1.86 2.85 13.03; O112 -1.95 4.96 13.39; O116 3.68 1.86 13.57; O119 -0.01 2.00 14.13; Hf121 0.01 2.43 16.04; Cl122 1.36 4.70 14.87; Cl123 2.13 2.10 16.97; Cl124 -1.45 4.11 16.76; Cl125 -1.11 0.56 16.82", "saddle 1": "O81 1.55 0.95 11.94; O86 0.32 3.92 12.10; O89 3.27 4.26 12.31; In94 -0.27 6.00 12.74; In98 -1.63 3.00 12.70; In100 0.00 -0.06 13.09; In102 3.69 6.27 12.85; In105 1.91 2.79 12.97; O112 -2.01 4.94 13.31; O116 3.75 1.80 13.37; O119 0.00 2.09 14.14; Hf121 0.18 2.85 15.90; Cl122 0.63 5.40 15.09; Cl123 2.60 3.06 15.89; Cl124 -1.91 3.70 16.57; Cl125 0.19 0.96 17.26", "saddle 2": "O81 1.53 1.02 12.02; O86 0.33 4.01 12.07; O89 3.30 4.18 12.18; In94 -0.30 6.09 12.68; In98 -1.60 3.00 12.68; In100 0.01 -0.14 13.01; In102 3.64 6.18 12.89; In105 1.87 2.88 13.07; O112 -1.94 4.94 13.41; O116 3.68 1.83 13.56; O119 -0.08 2.64 14.32; Hf121 -0.32 4.00 15.67; Cl122 -0.29 6.50 15.38; Cl123 2.30 4.63 14.98; Cl124 -2.54 3.75 16.36; Cl125 0.66 3.25 17.63", "the path's end": "O81 1.51 1.08 12.06; O86 0.32 4.04 12.08; O89 3.29 4.15 12.15; In94 -0.28 6.11 12.67; In98 -1.58 2.99 12.62; In100 0.01 -0.15 13.00; In102 3.63 6.15 12.94; In105 1.85 2.95 13.16; O112 -1.92 4.92 13.55; O116 3.66 1.84 13.62; O119 -0.21 2.79 14.36; Hf121 -0.94 4.21 15.47; Cl122 -0.31 6.64 15.29; Cl123 2.45 4.79 14.90; Cl124 -3.10 3.79 16.28; Cl125 0.19 3.92 17.49"}, "notes_on_the_results": {"doubts": ["By the path's start, In94–Cl122 and In105–Cl122 formed, and Hf121–Cl122 parted too. The equation doesn't show that, and the energies include it.", "The barrier counts from the path's start, in which a bond has already changed, and which lies 0.11 eV below the whole adsorbed gas."]}, "run_times": ["search for the step's paths with the learned potential PET-MAD and D3(BJ) (125 atoms): 3,900 s on 16 vCPUs (AMD EPYC).", "first guesses at the step's saddles with the learned potential PET-MAD and D3(BJ) (125 atoms): 514 s on 16 vCPUs (AMD EPYC).", "searches for saddles and their ends with a learned potential, and not DFT, 3 runs (125 atoms): 16 to 123 s each on one shared H100.", "turning groups about their bonds, with no energies: 2 s on 4 vCPUs (AMD EPYC).", "relaxations with a learned potential, and not DFT, 2 runs (125 atoms): 21 to 28 s each on one shared H100.", "checks of the proposed structures with the learned potential PET-MAD and D3(BJ), 2 runs (125 atoms): 27 to 655 s each on 8 vCPUs (AMD EPYC).", "r²SCAN+rVV10 relaxation in our DFT code, with the learned potential PET-MAD choosing the steps, 9 runs (120 to 125 atoms): 69 to 192 s each on 16 vCPUs (AMD EPYC, Intel Xeon).", "r²SCAN+rVV10 single point in our DFT code, with a search for lower electronic states, 14 runs (120 to 125 atoms): 117 to 197 s each on 16 vCPUs (AMD EPYC).", "r²SCAN+rVV10 relaxation of a molecule in our DFT code, with the learned potential PET-MAD choosing the steps (5 atoms): 17 s on 8 vCPUs (AMD EPYC).", "r²SCAN+rVV10 single point of a molecule in our DFT code, with a search for lower electronic states (5 atoms): 31 s on 8 vCPUs (AMD EPYC).", "r²SCAN+rVV10 search for saddles and their ends in our DFT code, with the learned potential PET-MAD choosing the steps (125 atoms): 2,896 s on 16 vCPUs (AMD EPYC).", "search for the lowest product with the learned potential PET-MAD and D3(BJ) (125 atoms): 421 s on 16 vCPUs (AMD EPYC).", "rev-vdW-DF2 single point in our DFT code, with a search for lower electronic states, 3 runs (120 to 125 atoms): 68 to 116 s each on 16 vCPUs (AMD EPYC).", "RPBE single point in our DFT code, with a search for lower electronic states, 3 runs (120 to 125 atoms): 55 to 102 s each on 16 vCPUs (AMD EPYC, Intel Xeon).", "HSE06-D3(BJ) single point in our DFT code, with a search for lower electronic states (125 atoms): 17 s on one H100.", "ωB97M-V single point in our DFT code, with a search for lower electronic states, 3 runs (120 to 125 atoms): 30 to 47 s each on one H200.", "rev-vdW-DF2 single point of a molecule in our DFT code, with a search for lower electronic states (5 atoms): 22 s on 8 vCPUs (AMD EPYC).", "RPBE single point of a molecule in our DFT code, with a search for lower electronic states (5 atoms): 8 s on 8 vCPUs (AMD EPYC).", "HSE06-D3(BJ) single point of a molecule in our DFT code, with a search for lower electronic states (5 atoms): 24 s on 8 vCPUs (AMD EPYC).", "ωB97M-V single point of a molecule in our DFT code, with a search for lower electronic states (5 atoms): 49 s on 8 vCPUs (AMD EPYC).", "HSE06-D3(BJ) single point in our DFT code, with a search for lower electronic states, 2 runs (120 to 125 atoms): 14 to 15 s each on one H200.", "rev-vdW-DF2 single points on 4 structures in our DFT code, with a search for lower electronic states (125 atoms): 437 s on 16 vCPUs (AMD EPYC).", "RPBE single points on 4 structures in our DFT code, with a search for lower electronic states (125 atoms): 267 s on 16 vCPUs (AMD EPYC).", "HSE06-D3(BJ) single points on 4 structures in our DFT code, with a search for lower electronic states (125 atoms): 58 s on one H200.", "ωB97M-V single points on 4 structures in our DFT code, with a search for lower electronic states (125 atoms): 149 s on one H200.", "r²SCAN+rVV10 force constants by finite differences in our DFT code, 6 runs (120 to 125 atoms): 700 to 1,718 s each on 16 vCPUs (AMD EPYC).", "r²SCAN+rVV10 force constants by finite differences in our DFT code (5 atoms): 82 s on 8 vCPUs (AMD EPYC)."]}